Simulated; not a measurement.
{"formula": "Cs2ThPu3O12", "space_group": "R-3", "property": "electric field gradients and quadrupole couplings", "method": {"name": "r²SCAN+U (U = 1 eV on Pu)", "program": "dft", "known_error": "In our tests on 74 crystals, none a known magnet or with a U, 83 quadrupole couplings lay typically 10% from the measured ones, but small ones can be far off, and in four salts with nearly degenerate d orbitals Fe's Mössbauer splittings were mostly 1.6 to 3 times too large."}, "notes": ["The gradients are for atoms at rest. Vzz is the tensor's principal value of largest size. A coupling is the size of eQVzz/h, for the isotope's tabulated quadrupole moment Q (Stone, IAEA, INDC(NDS)-0833, 2021). A site's number counts its element's sites in the structure's order.", "Spin–orbit coupling is left out, which can move the gradients at and beside Th and Pu. In our tests it moved some heavy elements' by next to nothing, and Bi's in Bi₂Se₃ by over half.", "We haven't compared a gradient at Th with measurement, so the known error doesn't cover it.", "The gradients are those of the magnetic state, whose order, uneven filling of the orbitals or slight distortion can give a site a gradient or an asymmetry that the structure's symmetry forbids. Where it makes a site's atoms differ, the largest is given. An NQR line leaves out the hyperfine field of that order, which would split it.", "The remaining notes are on the crystal's structure and ground state.", "r²SCAN+U can choose the wrong magnetic order, or give one to a crystal that really has none."], "caution": "Some of these results are doubtful; see the notes after them.", "values": {"sites": {"Cs": {"Vzz_1e21_V_per_m2": -0.91, "asymmetry": 0.0, "isotope": "133Cs", "quadrupole_coupling_size_MHz": 0.075, "highest_NQR_line_MHz": 0.016}, "Th": {"Vzz_1e21_V_per_m2": 2.41, "asymmetry": 0.0, "isotope": "229Th", "quadrupole_coupling_size_MHz": 181, "highest_NQR_line_MHz": 54.3}, "Pu": {"Vzz_1e21_V_per_m2": null}, "O1": {"Vzz_1e21_V_per_m2": -4.49, "asymmetry": 0.95, "Vzz_axis": "at 86° to its shortest bond (to Pu)", "isotope": "17O", "quadrupole_coupling_size_MHz": 2.78, "highest_NQR_line_MHz": 0.742}, "O2": {"Vzz_1e21_V_per_m2": 5.32, "asymmetry": 0.73, "Vzz_axis": "towards a neighbouring Pu", "isotope": "17O", "quadrupole_coupling_size_MHz": 3.3, "highest_NQR_line_MHz": 0.911}}}, "structure": {"cell": {"a": 7.981, "c": 19.467}, "sites": [["Cs", "6c", 0, 0, 0.3688], ["Th", "3a", 0, 0, 0], ["Pu", "9d", 0.5, 0, 0.5], ["O", "18f", 0.0577, 0.5234, 0.6009], ["O", "18f", 0.0812, 0.5667, 0.8518]], "relaxed_in": "r²SCAN+U (U = 1 eV on Pu)", "starting_structure": "a calculated one from the Alexandria database"}, "ground_state": {"method": "r²SCAN+U", "program": "dft", "energy_above_hull_meV_per_atom": 107, "magnetic_order": "ferromagnetic", "kind_of_order_is_decided_in_this_method": false}, "notes_on_the_results": {"notes": ["In 10²¹ V/m², Vzz comes out as −27.5 (asymmetry 0.93) at Pu. That isn't given as a value, since the f shell may be partly filled, and this calculation can't be relied on for which of its orbitals are filled.", "By Löwdin's projections, O1's p orbital along the axis of Vzz holds 1.67 electrons, and the two across it 1.53 each on average; O2's p orbital along the axis of Vzz holds 1.44 electrons, and the two across it 1.60 each on average. These counts move charge from anions to cations, so they compare only between sites with like neighbours, and to about 0.03 electron. In our tests an imbalance of under 0.2 electron followed the gradient poorly.", "Where the asymmetry is near 1, Vzz's sign and axis say little.", "The remaining notes are on the crystal's structure and ground state.", "The crystal's relaxation began in space group R-3m with 18 atoms in the primitive cell, and didn't keep that symmetry.", "The ground state's moments on plutonium are the spins alone, without the orbital moments that spin–orbit coupling brings. The real moments on plutonium, and their order, may be quite different, or they may vanish.", "The magnetic order is undecided, since the lowest states are too close to rank with confidence.", "The electrons with a U may settle in several states, and this is the lowest that a search found in this cell. An order of f orbitals can distort a crystal far more here than it really does."]}, "run_times": {"this_property": ["r²SCAN+U single point with electric field gradients (18 atoms, 128 k-points, spin-polarised): 55 s on 16 vCPUs (Intel Xeon).", "r²SCAN+U single point (18 atoms, 128 k-points, spin-polarised): 42 s on 16 vCPUs (Intel Xeon).", "Together these used 26 vCPU-minutes."]}}